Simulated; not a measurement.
{"material": "amorphous Si₃₃As₉Te₅₈", "nominal_atomic_percent": {"As": 9.0, "Si": 33.0, "Te": 58.0}, "how_its_cells_were_made": "A learned potential (a NEP) cooled 6 melts of about 99 atoms (starting temperature 1200 K) at 0.7 K/ps, under 0.3 GPa, and another, PET-MAD, annealed them. VASP, in r²SCAN+rVV10 without spin, then relaxed each glass's atoms and volume at 0 K. The melts were cooled under a load, which was chosen to bring six trial glasses near their measured densities. So fast a quench leaves more disorder than a real glass has, and the composition may really crystallise or unmix.", "cells": 6, "density": {"method": "The volume that VASP's r²SCAN+rVV10 gave after the learned potential's quench.", "known_error": "It was about 4% under the measured density in 32 chalcogenide glasses and films.", "g_per_cm3": 4.38}, "thermal_conductivity": {"method": "Calculated by the harmonic theory of Allen and Feldman, in r²SCAN+rVV10 without spin, by our plane-wave PAW DFT code. That relaxed each cell's atoms again at its volume, to 0.003 eV/Å, and found its force constants by perturbation theory, at 300 eV and Γ. They were interpolated to 4×4×4 wavevectors, with the long-ranged forces of the Born charges. Those forces are left out in cell 6, where the filled and empty levels at that k-point, which may be a defect's, lie within 0.5 eV, and the levels there are smeared by 0.05 eV. A mode's diffusivity sums its couplings to the others by the heat flux, and we gave that sum's delta function a Gaussian's standard deviation of 0.36 to 0.39 meV, which is four spacings of the lower half of the modes. The modes have Bose–Einstein statistics, and the structure is frozen at every temperature. Anharmonicity, the long free paths of sound waves, any electrons' heat and a film's interfaces are left out.", "known_error": "It usually reads low, and it failed its check on changes. For about 35 chalcogenide glasses and films at room temperature, it gave a median of about 0.75 of the measured value, and 0.6 to 1.15 for eight in ten. Most bulk selenides read about 0.7, as did Ge₂Sb₂Te₅, the best-measured film, while one laboratory's films and two Te-rich glasses mostly read high. It followed the changes among bulk Ge–Ga–Se glasses, but among like tellurides it did worse than assuming none. Other temperatures are unchecked, and many such glasses soften or crystallise below 600 K.", "numerical_tests": "In tests on about ten chalcogenide cells, another k-point moved the value at 300 K by up to 4%, and the recommended 500 eV by about 1% at most. Leaving out the Born charges' forces lowered it by 2 to 6%. VASP's force constants, with our own sum, gave 7% more in one cell. Twice the atoms moved GeSe₂'s by −1 ± 3%.", "at_300_k_w_per_m_k": 0.121, "its_standard_error_over_the_cells": 0.002, "by_cell_at_300_k_w_per_m_k": {"1": 0.121, "2": 0.127, "3": 0.12, "4": 0.115, "5": 0.124, "6": 0.121}, "thermal_diffusivity_at_300_k_mm2_per_s": 0.109, "by_temperature_w_per_m_k": {"100 K": 0.108, "150 K": 0.115, "200 K": 0.118, "250 K": 0.12, "300 K": 0.121, "400 K": 0.123, "500 K": 0.123, "600 K": 0.124}}, "minimum_thermal_conductivity": {"method": "Cahill and Pohl's formula, for comparison, with the speeds of sound from Voigt's averages of VASP's r²SCAN+rVV10 elastic constants. For those a learned potential proposed how the ions follow a strain.", "known_error": "It reads high. For about 35 chalcogenides, the value at 300 K was a median 1.3 times the measured one, and 1.1 to 2.1 for eight in ten. Such cells' Young's moduli average about 14% under the measured ones, so the speeds are probably a little low.", "longitudinal_and_transverse_speeds_km_per_s": [2.33, 1.29], "at_300_k_w_per_m_k": 0.26, "at_high_temperature_w_per_m_k": 0.26}, "thermodynamics": {"method": "Our harmonic sums over the same r²SCAN+rVV10 modes of our DFT code, at constant volume.", "known_error": "They weren't checked against measurements. They leave out anharmonicity, expansion, the glass transition and the configurational entropy.", "heat_capacity_j_per_g_k": {"100 K": 0.178, "150 K": 0.213, "200 K": 0.234, "250 K": 0.247, "300 K": 0.255, "400 K": 0.264, "500 K": 0.268, "600 K": 0.271}, "vibrational_entropy_at_300_k_j_per_k_and_mole_of_atoms": 39.8, "zero_point_energy_mev_per_atom": 32.0}, "vibrations": {"method": "Our sums over the same harmonic r²SCAN+rVV10 modes and Allen–Feldman diffusivities of our DFT code, with the cells pooled. A participation ratio is 1 where all atoms share a mode's energy equally.", "known_error": "They weren't checked against measurements. In four cells of various glasses, VASP's wavenumbers agreed within about 5 cm⁻¹ (root mean square). So small a cell describes the lowest band poorly, and overstates a localised mode's participation ratio.", "columns": ["per cent of the modes", "their mean diffusivity in mm²/s", "per cent of the conductivity at 300 K", "their mean participation ratio at Γ", "per cent of the infrared intensity at Γ, by the Born charges of cells 1, 2, 3, 4 and 5"], "by_wavenumber_per_cm": {"0 to 50": [17.8, 0.275, 49.0, 0.31, 1.8], "50 to 100": [27.9, 0.134, 37.1, 0.35, 4.7], "100 to 150": [12.9, 0.046, 5.7, 0.21, 3.5], "150 to 200": [7.4, 0.01, 0.7, 0.07, 3.1], "200 to 250": [4.1, 0.006, 0.2, 0.06, 5.5], "250 to 300": [2.7, 0.007, 0.2, 0.06, 10.8], "300 to 350": [10.5, 0.04, 3.4, 0.09, 42.8], "350 to 400": [11.4, 0.04, 3.6, 0.11, 21.7], "400 to 450": [2.9, 0.008, 0.2, 0.05, 4.8], "450 to 500": [2.0, 0.001, 0.0, 0.03, 1.1], "500 to 550": [0.3, 0.001, 0.0, 0.03, 0.2]}}, "dielectric_response": {"method": "Perturbation theory in r²SCAN+rVV10 by our DFT code, on one shifted k-point, with the ions' part from the harmonic modes at Γ. One soft mode can dominate that part in a cell, so these are medians over cells 1, 2, 3, 4 and 5.", "known_error": "These weren't checked against measurements, and defect levels in a quenched cell's gap can inflate them. In 99 chalcogenide cells the electronic constant was a median 6% above that of a method in VASP, and the static one 9%. In cells 1, 2, 3, 4 and 5, the program warned that the k-points may be too few for this response.", "electronic_dielectric_constant": 8.93, "static_dielectric_constant": 13.4, "mean_born_charges_e": {"As": -0.06, "Si": 1.59, "Te": -0.87}}, "run_times": ["r²SCAN+rVV10 relaxation, perturbation theory with a field and Allen–Feldman sums in our DFT code, 5 runs (96 to 102 atoms): 845 to 2,499 s each on 16 vCPUs (AMD EPYC).", "r²SCAN+rVV10 relaxation, perturbation theory and Allen–Feldman sums in our DFT code (102 atoms): 2,397 s on 16 vCPUs (AMD EPYC)."]}